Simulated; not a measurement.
{"formula": "Ag8AuIn2", "space_group": "C2/m", "property": "relaxed structure and formation energy", "method": {"name": "r²SCAN", "program": "dft", "known_error": "On alloys and other crystals with few anions or none in our tests, it missed measured formation enthalpies by 0.05 eV per atom and volumes by 1.5% on average. Its competing phases and elements may have used any of our builds. Put on one zero, their energies agreed within 0.13 meV per atom in nine of ten, but about one magnetic run in fifty ended in another state."}, "notes": ["A learned potential took the relaxation's first steps, and DFT finished it. No distortion of lower symmetry was looked for, except any that an order of spins or orbitals brings, so the crystal may be unstable against one.", "The values with spin–orbit coupling rest on a further run, with no atom moved. All the others leave it out.", "The hull is built from a list of measured and predicted phases of these elements, in the same method. Most of those were relaxed by a learned potential and then loosely by DFT, which in a few left the potential's cell as it was.", "In our tests the cohesive energies of 22 transition metals missed by 0.4 eV per atom on average, and a compound carries its elements' errors in proportion.", "The states at the Fermi level are averaged over about 0.1 eV.", "A label such as Ag1 counts that element's sites, in the structure's order.", "The formation energy is relative to fcc Ag, fcc Au and tetragonal In.", "Our list of phases has no other structure of this formula, so none was compared."], "structure": {"cell": {"a": 15.015, "b": 4.181, "c": 6.651, "beta": 106.7}, "sites": [["Ag", "4i", 0.0882, 0, 0.4512], ["Ag", "4i", 0.1777, 0, 0.9126], ["Ag", "4i", 0.3647, 0, 0.8177], ["Ag", "4i", 0.457, 0, 0.2713], ["Au", "2a", 0, 0, 0], ["In", "4i", 0.2775, 0, 0.3512]], "relaxed_in": "r²SCAN", "before_relaxation": {"source": "a calculated one from the Alexandria database", "space_group": "C2/m", "cell": {"a": 15.035, "b": 4.322, "c": 6.648, "beta": 106.7}, "sites": [["Ag", "4i", 0.0887, 0, 0.4509], ["Ag", "4i", 0.178, 0, 0.9098], ["Ag", "4i", 0.3639, 0, 0.819], ["Ag", "4i", 0.4573, 0, 0.2708], ["Au", "2a", 0, 0, 0], ["In", "4i", 0.2768, 0, 0.3534]]}}, "values": {"formation_energy_eV_per_atom": -0.044, "energy_above_hull_meV_per_atom": 41, "cohesive_energy_eV_per_atom": 2.88, "band_gap_eV": 0.0, "states_at_fermi_level_per_eV_per_atom": 0.26, "unenhanced_sommerfeld_coefficient_mJ_per_K2_per_mol_of_atoms": 0.61, "density_g_per_cm3": 10.71, "volume_Å3_per_atom": 18.17, "magnetic_order": "none", "formation_energy_with_spin_orbit_eV_per_atom": -0.044, "band_gap_with_spin_orbit_eV": 0.0, "states_at_fermi_level_with_spin_orbit_per_eV_per_atom": 0.26, "dimensions_of_bonding": 3, "is_polar": false, "nearest_neighbours_Å": {"Ag–In": 2.87, "Ag–Ag": 2.89, "Ag–Au": 2.89}, "neighbours": {"Ag1": "8 Ag at 2.89 to 2.99 Å, 1 Au at 2.91 Å and 3 In (2 at 2.94 and 1 at 3.10 Å) [cuboctahedron]", "Ag2": "3 In (1 at 2.87 and 2 at 2.93 Å), 1 Au at 2.89 Å and 8 Ag at 2.92 to 3.05 Å [cuboctahedron]", "Ag3": "7 Ag at 2.90 to 3.05 Å, 2 Au at 2.92 Å and 3 In (2 at 2.97 and 1 at 3.00 Å) [cuboctahedron]", "Ag4": "9 Ag at 2.89 to 2.99 Å, 1 In at 2.89 Å and 2 Au at 2.95 Å [cuboctahedron]", "Au": "12 Ag at 2.89 to 2.95 Å [cuboctahedron]", "In": "10 Ag at 2.87 to 3.10 Å and 2 In at 3.15 Å [cuboctahedron]"}, "lowest_mixture_of_other_formulas": [{"formula": "Ag", "share_of_atoms": 0.727}, {"formula": "AuIn2", "space_group": "Fm-3m", "share_of_atoms": 0.273, "formation_energy_eV_per_atom": -0.312, "structure_is_from": "the Materials Project"}], "energy_above_that_mixture_meV_per_atom": 41}, "notes_on_the_results": {"notes": ["The relaxed crystal is itself among the listed phases, one from Alexandria.", "No lower state came from starting with parallel spins."]}, "run_times": {"relaxation_and_ground_state": ["The learned potential PET-MAD, first guess at the structure, which DFT may not use (11 atoms): 17 s on 4 vCPUs (AMD EPYC).", "r²SCAN single point, 2 runs (11 atoms): 24 s (200 k-points, light settings) and 39 s (64 k-points, spin-polarised) on 4 vCPUs (Intel Xeon).", "r²SCAN single point, 3 runs (11 atoms): from 6 s to 16 s (both of those: 200 k-points, spin-polarised, light settings) on 16 vCPUs, summing to 32 s.", "r²SCAN relaxation, 2 runs (11 atoms): 13 s (450 k-points, 4 steps) and 30 s (200 k-points, 5 steps) on 16 vCPUs.", "r²SCAN single point with band energies (11 atoms, 240 k-points, bands at 314 k-points): 26 s on 16 vCPUs (Intel Xeon).", "r²SCAN single point with density of states (11 atoms, 135 k-points, 1,080-point k-mesh for the density of states): 8 s on 16 vCPUs (AMD EPYC).", "r²SCAN+SOC single point with density of states (11 atoms, 135 k-points, 1,080-point k-mesh for the density of states): 37 s on 16 vCPUs (AMD EPYC).", "Together these used 44 vCPU-minutes."]}}